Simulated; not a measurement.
{"formula": "BaSrPtZn", "space_group": "R3m", "property": "one free layer's structure and bands, and the energy to peel it off the crystal", "method": {"name": "r²SCAN+rVV10", "program": "dft", "known_error": "Layers with moments or a Hubbard U are all but untested against measurement, and in our tests of r²SCAN+rVV10 on others its exfoliation energies lay within the wide scatter of measurements for three crystals and 35% under the one measurement for a fourth, and of gapless layers only graphene has been compared, whose work function it put 0.3 eV too low."}, "notes": ["Those differ slightly, which adds to the error of any difference between the runs, and can by itself fail a check.", "The layer is polar, so its work functions are for its lower face and then its upper one, by the heights in its structure.", "The layer's values leave out spin–orbit coupling.", "r²SCAN can give a metal moments that the real one lacks, so the layer's may be false, and so may the bands that it has with them.", "The layer was relaxed with about 14 Å of vacuum between its images, keeping its symmetry, and wasn't tested for distortions or unstable vibrations. Its cell is converged to about 0.3% by its stress, with any steps made between relaxations in fixed cells.", "The space group and the ground state are the bulk crystal's, as are the sizes of the errors in the later notes, though their warnings about the method hold for the layer too."], "caution": "Some of these results are doubtful; see the notes after them.", "values": {"exfoliation_energy_meV_per_Å2": 39.1, "exfoliation_energy_meV_per_atom": 167, "layer_band_gap_eV": 0.0, "layer_states_at_fermi_level_per_eV_per_atom": 0.83, "layer_work_function_eV": [2.67, 2.78], "layer_step_in_vacuum_level_eV": 0.1, "layer_magnetic_order": "ferromagnetic", "layer_net_moment_μB_per_formula_unit": 0.19, "layer_thickness_between_outermost_nuclei_Å": 3.99, "layer_strain_when_freed_percent": 0.4, "layer_spacing_in_the_crystal_Å": 8.07, "shortest_contact_between_layers_Å": 4.74}, "structure": {"free_layer": {"layer_group_in_its_standard_setting": "p3m1", "cell": {"a": 4.464, "b": 4.464, "gamma": 120.0}, "columns": ["element", "x", "y", "height_Å"], "atoms": [["Ba", 0.0, 0.0, -1.996], ["Sr", 0.0, 0.0, 1.996], ["Pt", 0.6667, 0.3333, 0.099], ["Zn", 0.3333, 0.6667, 0.111]], "relaxed_in": "r²SCAN+rVV10"}, "bulk_crystal": {"cell": {"a": 4.448, "c": 24.204}, "sites": [["Ba", "3a", 0, 0, 0], ["Sr", "3a", 0, 0, 0.1686], ["Pt", "3a", 0, 0, 0.7548], ["Zn", "3a", 0, 0, 0.4219]], "relaxed_in": "r²SCAN+rVV10", "starting_structure": "a calculated one from the Alexandria database"}}, "ground_state": {"method": "r²SCAN+rVV10", "program": "dft", "energy_above_hull_meV_per_atom": 0, "magnetic_order": "none"}, "notes_on_the_results": {"notes": ["Unlike the crystal, the free layer has moments, from a start with parallel spins, which alone was tried.", "The shortest contact between the crystal's layers is Ba–Sr, which may be partly a chemical bond, unlike those in the van der Waals crystals of our tests."]}, "run_times": {"this_property": ["r²SCAN+rVV10 single point, 3 runs (4 atoms, 1,521 k-points): 54 to 67 s each on 4 vCPUs (AMD EPYC), summing to 3.1 min.", "r²SCAN+rVV10 single point (4 atoms, 1,521 k-points): 36 s on 16 vCPUs (AMD EPYC).", "r²SCAN+rVV10 single point, 4 runs (4 atoms, 169 k-points, cell with vacuum): from 24 s to 83 s (spin-polarised) on 4 vCPUs (AMD EPYC), summing to 4.3 min.", "r²SCAN+rVV10 relaxation in a fixed cell, 3 runs (4 atoms, 169 k-points, spin-polarised, cell with vacuum, 3 steps): 50 to 57 s each on 16 vCPUs (AMD EPYC), summing to 2.7 min.", "r²SCAN+rVV10 single point with band energies (4 atoms, 169 k-points, bands at 111 k-points, spin-polarised, cell with vacuum): 44 s on 16 vCPUs (AMD EPYC).", "Together these used 94 vCPU-minutes."]}}